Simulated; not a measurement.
{"series": "Ions by the loss of Me from GaMeX, in the gas", "what_changes": "the ligand X", "about": "These values are gathered from the members' own records, and the series may have further members that aren't given here. A pair of members is compared in the methods that have both. The methods disagree on it if two put it in opposite orders, each by more than any stated margin, and it's otherwise too close to tell if one is within that margin. Signs are counted likewise. A percentage is null where the mean size is within the margin. Agreement between methods doesn't show that they're right.", "quantities": [{"quantity": "the threshold at 0 K of dissociative attachment, with the electron on what is lost, in eV", "methods_and_checks": ["A threshold is the least energy that an electron has to bring for the parts at rest, with no barrier or resonance calculated, and a negative one means that the step gives out energy. Single points in PySCF, in a triple-zeta basis with diffuse functions (quadruple zeta for CCSD(T)), on ωB97X-D3(BJ) structures, with a shared spin–orbit shift and, unless the value is vertical, zero-point energy. A member may never have been made. Each ion has the lowest form that any start reached. Other isomers weren't searched for, and may lie lower. Thresholds of attachment aren't checked against measurements."], "members": [{"member": "e⁻ + GaCpMe → GaCp + CH3⁻ (X = Cp)", "ωB97M-V": 0.18, "PBE0-D3(BJ)": 0.39, "r²SCAN-D4": 0.4, "B2GP-PLYP-D3(BJ)": 0.27, "CCSD(T)": 0.19}, {"member": "e⁻ + Ga(MeCp)Me → Ga(MeCp) + CH3⁻ (X = MeCp, methylcyclopentadienyl)", "ωB97M-V": 0.23, "PBE0-D3(BJ)": 0.42, "r²SCAN-D4": 0.43, "B2GP-PLYP-D3(BJ)": 0.32, "CCSD(T)": 0.23}, {"member": "e⁻ + Ga(EtCp)Me → Ga(EtCp) + CH3⁻ (X = EtCp, ethylcyclopentadienyl)", "ωB97M-V": 0.23, "PBE0-D3(BJ)": 0.43, "r²SCAN-D4": 0.43, "B2GP-PLYP-D3(BJ)": 0.32}, {"member": "e⁻ + Ga(C5Me5)Me → Ga(C5Me5) + CH3⁻ (X = C5Me5, pentamethylcyclopentadienyl)", "ωB97M-V": 0.3, "PBE0-D3(BJ)": 0.49, "r²SCAN-D4": 0.49, "B2GP-PLYP-D3(BJ)": 0.37}, {"member": "e⁻ + Ga(allyl)Me → Ga(allyl) + CH3⁻ (X = allyl, allyl)", "ωB97M-V": 1.1, "PBE0-D3(BJ)": 1.26, "r²SCAN-D4": 1.24, "B2GP-PLYP-D3(BJ)": 1.19, "CCSD(T)": 1.12}, {"member": "e⁻ + GaHMe → GaH + CH3⁻ (X = H)", "ωB97M-V": 1.38, "PBE0-D3(BJ)": 1.6, "r²SCAN-D4": 1.64, "B2GP-PLYP-D3(BJ)": 1.51, "CCSD(T)": 1.36}, {"member": "e⁻ + GaMe2 → GaMe + CH3⁻ (X = Me)", "ωB97M-V": 1.31, "PBE0-D3(BJ)": 1.52, "r²SCAN-D4": 1.55, "B2GP-PLYP-D3(BJ)": 1.43, "CCSD(T)": 1.3}, {"member": "e⁻ + GaMeEt → GaEt + CH3⁻ (X = Et)", "ωB97M-V": 1.38, "PBE0-D3(BJ)": 1.58, "r²SCAN-D4": 1.62, "B2GP-PLYP-D3(BJ)": 1.48, "CCSD(T)": 1.36}, {"member": "e⁻ + GaMe(nPr) → Ga(nPr) + CH3⁻ (X = nPr, propyl)", "ωB97M-V": 1.38, "PBE0-D3(BJ)": 1.58, "r²SCAN-D4": 1.62, "B2GP-PLYP-D3(BJ)": 1.47, "CCSD(T)": 1.37}, {"member": "e⁻ + GaMe(iPr) → Ga(iPr) + CH3⁻ (X = iPr, isopropyl)", "ωB97M-V": 1.37, "PBE0-D3(BJ)": 1.57, "r²SCAN-D4": 1.62, "B2GP-PLYP-D3(BJ)": 1.46, "CCSD(T)": 1.37}, {"member": "e⁻ + GaMe(nBu) → Ga(nBu) + CH3⁻ (X = nBu, butyl)", "ωB97M-V": 1.38, "PBE0-D3(BJ)": 1.58, "r²SCAN-D4": 1.63, "B2GP-PLYP-D3(BJ)": 1.48, "CCSD(T)": 1.37}, {"member": "e⁻ + GaMe(iBu) → Ga(iBu) + CH3⁻ (X = iBu, isobutyl)", "ωB97M-V": 1.4, "PBE0-D3(BJ)": 1.61, "r²SCAN-D4": 1.64, "B2GP-PLYP-D3(BJ)": 1.49, "CCSD(T)": 1.39}, {"member": "e⁻ + GaMe(tBu) → Ga(tBu) + CH3⁻ (X = tBu, tert-butyl)", "ωB97M-V": 1.39, "PBE0-D3(BJ)": 1.58, "r²SCAN-D4": 1.63, "B2GP-PLYP-D3(BJ)": 1.48, "CCSD(T)": 1.38}, {"member": "e⁻ + GaMe(CF3) → Ga(CF3) + CH3⁻ (X = CF3, trifluoromethyl)", "ωB97M-V": 1.22, "PBE0-D3(BJ)": 1.45, "r²SCAN-D4": 1.5, "B2GP-PLYP-D3(BJ)": 1.33, "CCSD(T)": 1.21}, {"member": "e⁻ + GaMe(vinyl) → Ga(vinyl) + CH3⁻ (X = vinyl, vinyl)", "ωB97M-V": 1.3, "PBE0-D3(BJ)": 1.5, "r²SCAN-D4": 1.53, "B2GP-PLYP-D3(BJ)": 1.4, "CCSD(T)": 1.3}, {"member": "e⁻ + GaMePh → GaPh + CH3⁻ (X = Ph)", "ωB97M-V": 1.31, "PBE0-D3(BJ)": 1.51, "r²SCAN-D4": 1.56, "B2GP-PLYP-D3(BJ)": 1.41, "CCSD(T)": 1.33}, {"member": "e⁻ + GaMe(SiMe3) → Ga(SiMe3) + CH3⁻ (X = SiMe3, trimethylsilyl)", "ωB97M-V": 1.74, "PBE0-D3(BJ)": 1.93, "r²SCAN-D4": 2.0, "B2GP-PLYP-D3(BJ)": 1.83, "CCSD(T)": 1.72}, {"member": "e⁻ + GaMeF → GaF + CH3⁻ (X = F)", "ωB97M-V": 0.62, "PBE0-D3(BJ)": 0.86, "r²SCAN-D4": 0.88, "B2GP-PLYP-D3(BJ)": 0.75, "CCSD(T)": 0.63}, {"member": "e⁻ + GaMeCl → GaCl + CH3⁻ (X = Cl)", "ωB97M-V": 0.75, "PBE0-D3(BJ)": 0.97, "r²SCAN-D4": 1.0, "B2GP-PLYP-D3(BJ)": 0.87, "CCSD(T)": 0.75}, {"member": "e⁻ + GaMeBr → GaBr + CH3⁻ (X = Br)", "ωB97M-V": 0.79, "PBE0-D3(BJ)": 1.0, "r²SCAN-D4": 1.02, "B2GP-PLYP-D3(BJ)": 0.89, "CCSD(T)": 0.78}, {"member": "e⁻ + GaMeI → GaI + CH3⁻ (X = I)", "ωB97M-V": 0.86, "PBE0-D3(BJ)": 1.06, "r²SCAN-D4": 1.08, "B2GP-PLYP-D3(BJ)": 0.95, "CCSD(T)": 0.85}, {"member": "e⁻ + GaMe(NCO) → Ga(NCO) + CH3⁻ (X = NCO, isocyanato)", "ωB97M-V": 0.82, "PBE0-D3(BJ)": 1.05, "r²SCAN-D4": 1.07, "B2GP-PLYP-D3(BJ)": 0.94, "CCSD(T)": 0.83}, {"member": "e⁻ + GaMe(NH2) → Ga(NH2) + CH3⁻ (X = NH2, amido)", "ωB97M-V": 1.01, "PBE0-D3(BJ)": 1.22, "r²SCAN-D4": 1.24, "B2GP-PLYP-D3(BJ)": 1.13, "CCSD(T)": 1.02}, {"member": "e⁻ + GaMe(NHMe) → Ga(NHMe) + CH3⁻ (X = NHMe, methylamido)", "ωB97M-V": 1.05, "PBE0-D3(BJ)": 1.25, "r²SCAN-D4": 1.27, "B2GP-PLYP-D3(BJ)": 1.16, "CCSD(T)": 1.06}, {"member": "e⁻ + GaMe(NHtBu) → Ga(NHtBu) + CH3⁻ (X = NHtBu, tert-butylamido)", "ωB97M-V": 1.02, "PBE0-D3(BJ)": 1.23, "r²SCAN-D4": 1.25, "B2GP-PLYP-D3(BJ)": 1.13, "CCSD(T)": 1.04}, {"member": "e⁻ + GaMe(NMe2) → Ga(NMe2) + CH3⁻ (X = NMe2, dimethylamido)", "ωB97M-V": 1.01, "PBE0-D3(BJ)": 1.21, "r²SCAN-D4": 1.23, "B2GP-PLYP-D3(BJ)": 1.11, "CCSD(T)": 1.04}, {"member": "e⁻ + GaMe(NEt2) → Ga(NEt2) + CH3⁻ (X = NEt2, diethylamido)", "ωB97M-V": 1.0, "PBE0-D3(BJ)": 1.19, "r²SCAN-D4": 1.2, "B2GP-PLYP-D3(BJ)": 1.1, "CCSD(T)": 1.03}, {"member": "e⁻ + GaMe(NiPr2) → Ga(NiPr2) + CH3⁻ (X = NiPr2, diisopropylamido)", "ωB97M-V": 0.95, "PBE0-D3(BJ)": 1.14, "r²SCAN-D4": 1.14, "B2GP-PLYP-D3(BJ)": 1.06}, {"member": "e⁻ + GaMe(OH) → Ga(OH) + CH3⁻ (X = OH, hydroxo)", "ωB97M-V": 0.8, "PBE0-D3(BJ)": 1.03, "r²SCAN-D4": 1.05, "B2GP-PLYP-D3(BJ)": 0.92, "CCSD(T)": 0.81}, {"member": "e⁻ + GaMe(OMe) → Ga(OMe) + CH3⁻ (X = OMe, methoxo)", "ωB97M-V": 0.8, "PBE0-D3(BJ)": 1.01, "r²SCAN-D4": 1.03, "B2GP-PLYP-D3(BJ)": 0.91, "CCSD(T)": 0.81}, {"member": "e⁻ + GaMe(OEt) → Ga(OEt) + CH3⁻ (X = OEt, ethoxo)", "ωB97M-V": 0.8, "PBE0-D3(BJ)": 1.02, "r²SCAN-D4": 1.04, "B2GP-PLYP-D3(BJ)": 0.91, "CCSD(T)": 0.82}, {"member": "e⁻ + GaMe(OiPr) → Ga(OiPr) + CH3⁻ (X = OiPr, isopropoxo)", "ωB97M-V": 0.79, "PBE0-D3(BJ)": 1.01, "r²SCAN-D4": 1.04, "B2GP-PLYP-D3(BJ)": 0.89, "CCSD(T)": 0.8}, {"member": "e⁻ + GaMe(OtBu) → Ga(OtBu) + CH3⁻ (X = OtBu, tert-butoxo)", "ωB97M-V": 0.81, "PBE0-D3(BJ)": 1.02, "r²SCAN-D4": 1.05, "B2GP-PLYP-D3(BJ)": 0.91, "CCSD(T)": 0.81}, {"member": "e⁻ + GaMe(OSiH3) → Ga(OSiH3) + CH3⁻ (X = OSiH3, siloxo)", "ωB97M-V": 0.69, "PBE0-D3(BJ)": 0.91, "r²SCAN-D4": 0.93, "B2GP-PLYP-D3(BJ)": 0.8, "CCSD(T)": 0.69}, {"member": "e⁻ + GaMe(OSiMe3) → Ga(OSiMe3) + CH3⁻ (X = OSiMe3, trimethylsiloxo)", "ωB97M-V": 0.69, "PBE0-D3(BJ)": 0.91, "r²SCAN-D4": 0.93, "B2GP-PLYP-D3(BJ)": 0.81, "CCSD(T)": 0.7}, {"member": "e⁻ + GaMe(SH) → Ga(SH) + CH3⁻ (X = SH, sulfanyl)", "ωB97M-V": 1.06, "PBE0-D3(BJ)": 1.27, "r²SCAN-D4": 1.3, "B2GP-PLYP-D3(BJ)": 1.17, "CCSD(T)": 1.06}, {"member": "e⁻ + GaMe(SMe) → Ga(SMe) + CH3⁻ (X = SMe, methanethiolato)", "ωB97M-V": 1.1, "PBE0-D3(BJ)": 1.31, "r²SCAN-D4": 1.34, "B2GP-PLYP-D3(BJ)": 1.21, "CCSD(T)": 1.1}, {"member": "e⁻ + GaMe(O2CH) → Ga(O2CH) + CH3⁻ (X = O2CH, formato)", "ωB97M-V": 0.94, "PBE0-D3(BJ)": 1.15, "r²SCAN-D4": 1.22, "B2GP-PLYP-D3(BJ)": 1.07, "CCSD(T)": 0.98}, {"member": "e⁻ + GaMe(OAc) → Ga(OAc) + CH3⁻ (X = OAc, acetato)", "ωB97M-V": 0.96, "PBE0-D3(BJ)": 1.17, "r²SCAN-D4": 1.23, "B2GP-PLYP-D3(BJ)": 1.08, "CCSD(T)": 1.0}, {"member": "e⁻ + GaMe(hfac) → Ga(hfac) + CH3⁻ (X = hfac, hexafluoroacetylacetonato)", "ωB97M-V": 1.28, "PBE0-D3(BJ)": 1.53, "r²SCAN-D4": 1.52, "B2GP-PLYP-D3(BJ)": 1.37}, {"member": "e⁻ + GaMe(Me-amd) → Ga(Me-amd) + CH3⁻ (X = Me-amd, N,N'-dimethylacetamidinato)", "ωB97M-V": 1.19, "PBE0-D3(BJ)": 1.4, "r²SCAN-D4": 1.43, "B2GP-PLYP-D3(BJ)": 1.31, "CCSD(T)": 1.24}, {"member": "e⁻ + GaMe(dmae) → Ga(dmae) + CH3⁻ (X = dmae, 2-dimethylaminoethoxo)", "ωB97M-V": 0.99, "PBE0-D3(BJ)": 1.17, "r²SCAN-D4": 1.2, "B2GP-PLYP-D3(BJ)": 1.09}], "agreement": {"margin": 0.05, "all methods": {"on_each_member's_sign": {"agree": 42, "disagree": 0}, "on_each_pair's_order": {"agree": 723, "disagree": 1, "too_close_to_tell": 137}}, "PBE0-D3(BJ) against ωB97M-V": {"on_each_member's_sign": {"agree": 42, "disagree": 0}, "on_each_pair's_order": {"agree": 750, "disagree": 0, "too_close_to_tell": 111}, "mean_difference": 0.207, "mean_absolute_difference_as_percent_of_the_mean_size": 21.0, "mean_absolute_difference_in_changes_between_members_as_percent_of_their_mean_size": 4.5}, "r²SCAN-D4 against ωB97M-V": {"on_each_member's_sign": {"agree": 42, "disagree": 0}, "on_each_pair's_order": {"agree": 744, "disagree": 0, "too_close_to_tell": 117}, "mean_difference": 0.234, "mean_absolute_difference_as_percent_of_the_mean_size": 23.8, "mean_absolute_difference_in_changes_between_members_as_percent_of_their_mean_size": 6.9}, "B2GP-PLYP-D3(BJ) against ωB97M-V": {"on_each_member's_sign": {"agree": 42, "disagree": 0}, "on_each_pair's_order": {"agree": 750, "disagree": 0, "too_close_to_tell": 111}, "mean_difference": 0.105, "mean_absolute_difference_as_percent_of_the_mean_size": 10.6, "mean_absolute_difference_in_changes_between_members_as_percent_of_their_mean_size": 3.9}, "CCSD(T) against ωB97M-V": {"on_each_member's_sign": {"agree": 37, "disagree": 0}, "on_each_pair's_order": {"agree": 573, "disagree": 0, "too_close_to_tell": 93}, "mean_difference": 0.00595, "mean_absolute_difference_as_percent_of_the_mean_size": 1.3, "mean_absolute_difference_in_changes_between_members_as_percent_of_their_mean_size": 5.2}}}, {"quantity": "the threshold at 0 K of dissociative ionisation, in eV", "methods_and_checks": ["A threshold is the least energy that an electron has to bring for the parts at rest, with no barrier or resonance calculated, and a negative one means that the step gives out energy. Single points in PySCF, in a triple-zeta basis with diffuse functions (quadruple zeta for CCSD(T)), on ωB97X-D3(BJ) structures, with a shared spin–orbit shift and, unless the value is vertical, zero-point energy. A member may never have been made. Each ion has the lowest form that any start reached. Other isomers weren't searched for, and may lie lower. The check that follows covers only the members that are marked as within it. On 16 measured thresholds of dissociative ionisation (of halomethanes, three hydrides and three carbonyls), ωB97M-V is off by a mean of 0.25 eV (2.1%), which passes the limit of 3% that was set beforehand, as do its trends."], "members": [{"member": "e⁻ + GaCpMe → GaCp⁺ + CH3 + 2 e⁻ (X = Cp)", "ωB97M-V": 8.39, "PBE0-D3(BJ)": 8.44, "r²SCAN-D4": 8.49, "B2GP-PLYP-D3(BJ)": 8.39, "CCSD(T)": 8.5}, {"member": "e⁻ + Ga(MeCp)Me → Ga(MeCp)⁺ + CH3 + 2 e⁻ (X = MeCp, methylcyclopentadienyl)", "ωB97M-V": 8.11, "PBE0-D3(BJ)": 8.12, "r²SCAN-D4": 8.16, "B2GP-PLYP-D3(BJ)": 8.12, "CCSD(T)": 8.26}, {"member": "e⁻ + Ga(EtCp)Me → Ga(EtCp)⁺ + CH3 + 2 e⁻ (X = EtCp, ethylcyclopentadienyl)", "ωB97M-V": 8.08, "PBE0-D3(BJ)": 8.08, "r²SCAN-D4": 8.12, "B2GP-PLYP-D3(BJ)": 8.09}, {"member": "e⁻ + Ga(C5Me5)Me → Ga(C5Me5)⁺ + CH3 + 2 e⁻ (X = C5Me5, pentamethylcyclopentadienyl)", "note": "Ga(C5Me5)⁺ keeps 1 imaginary mode, of up to 96i cm⁻¹, which pushing the atoms that way didn't remove.", "ωB97M-V": 7.51, "PBE0-D3(BJ)": 7.44, "r²SCAN-D4": 7.45, "B2GP-PLYP-D3(BJ)": 7.49}, {"member": "e⁻ + Ga(allyl)Me → Ga(allyl)⁺ + CH3 + 2 e⁻ (X = allyl, allyl)", "ωB97M-V": 8.4, "PBE0-D3(BJ)": 8.41, "r²SCAN-D4": 8.41, "B2GP-PLYP-D3(BJ)": 8.4, "CCSD(T)": 8.53}, {"member": "e⁻ + GaHMe → GaH⁺ + CH3 + 2 e⁻ (X = H)", "ωB97M-V": 9.88, "PBE0-D3(BJ)": 9.88, "r²SCAN-D4": 9.85, "B2GP-PLYP-D3(BJ)": 9.81, "CCSD(T)": 9.91}, {"member": "e⁻ + GaMe2 → GaMe⁺ + CH3 + 2 e⁻ (X = Me)", "ωB97M-V": 9.18, "PBE0-D3(BJ)": 9.17, "r²SCAN-D4": 9.15, "B2GP-PLYP-D3(BJ)": 9.14, "CCSD(T)": 9.24}, {"member": "e⁻ + GaMeEt → GaEt⁺ + CH3 + 2 e⁻ (X = Et)", "ωB97M-V": 8.81, "PBE0-D3(BJ)": 8.77, "r²SCAN-D4": 8.74, "B2GP-PLYP-D3(BJ)": 8.77, "CCSD(T)": 8.89}, {"member": "e⁻ + GaMe(nPr) → Ga(nPr)⁺ + CH3 + 2 e⁻ (X = nPr, propyl)", "ωB97M-V": 8.71, "PBE0-D3(BJ)": 8.65, "r²SCAN-D4": 8.63, "B2GP-PLYP-D3(BJ)": 8.66, "CCSD(T)": 8.81}, {"member": "e⁻ + GaMe(iPr) → Ga(iPr)⁺ + CH3 + 2 e⁻ (X = iPr, isopropyl)", "ωB97M-V": 8.46, "PBE0-D3(BJ)": 8.41, "r²SCAN-D4": 8.38, "B2GP-PLYP-D3(BJ)": 8.42, "CCSD(T)": 8.58}, {"member": "e⁻ + GaMe(nBu) → Ga(nBu)⁺ + CH3 + 2 e⁻ (X = nBu, butyl)", "ωB97M-V": 8.63, "PBE0-D3(BJ)": 8.55, "r²SCAN-D4": 8.52, "B2GP-PLYP-D3(BJ)": 8.58, "CCSD(T)": 8.73}, {"member": "e⁻ + GaMe(iBu) → Ga(iBu)⁺ + CH3 + 2 e⁻ (X = iBu, isobutyl)", "ωB97M-V": 8.63, "PBE0-D3(BJ)": 8.58, "r²SCAN-D4": 8.54, "B2GP-PLYP-D3(BJ)": 8.59, "CCSD(T)": 8.73}, {"member": "e⁻ + GaMe(tBu) → Ga(tBu)⁺ + CH3 + 2 e⁻ (X = tBu, tert-butyl)", "ωB97M-V": 8.24, "PBE0-D3(BJ)": 8.17, "r²SCAN-D4": 8.14, "B2GP-PLYP-D3(BJ)": 8.2, "CCSD(T)": 8.37}, {"member": "e⁻ + GaMe(CF3) → Ga(CF3)⁺ + CH3 + 2 e⁻ (X = CF3, trifluoromethyl)", "ωB97M-V": 9.8, "PBE0-D3(BJ)": 9.72, "r²SCAN-D4": 9.73, "B2GP-PLYP-D3(BJ)": 9.78, "CCSD(T)": 9.89}, {"member": "e⁻ + GaMe(vinyl) → Ga(vinyl)⁺ + CH3 + 2 e⁻ (X = vinyl, vinyl)", "ωB97M-V": 9.24, "PBE0-D3(BJ)": 9.2, "r²SCAN-D4": 9.16, "B2GP-PLYP-D3(BJ)": 9.21, "CCSD(T)": 9.33}, {"member": "e⁻ + GaMePh → GaPh⁺ + CH3 + 2 e⁻ (X = Ph)", "ωB97M-V": 9.02, "PBE0-D3(BJ)": 8.94, "r²SCAN-D4": 8.9, "B2GP-PLYP-D3(BJ)": 8.97, "CCSD(T)": 9.13}, {"member": "e⁻ + GaMe(SiMe3) → Ga(SiMe3)⁺ + CH3 + 2 e⁻ (X = SiMe3, trimethylsilyl)", "ωB97M-V": 8.27, "PBE0-D3(BJ)": 8.22, "r²SCAN-D4": 8.22, "B2GP-PLYP-D3(BJ)": 8.2, "CCSD(T)": 8.37}, {"member": "e⁻ + GaMeF → GaF⁺ + CH3 + 2 e⁻ (X = F)", "ωB97M-V": 11.3, "PBE0-D3(BJ)": 11.27, "r²SCAN-D4": 11.23, "B2GP-PLYP-D3(BJ)": 11.22, "CCSD(T)": 11.3}, {"member": "e⁻ + GaMeCl → GaCl⁺ + CH3 + 2 e⁻ (X = Cl)", "ωB97M-V": 10.73, "PBE0-D3(BJ)": 10.71, "r²SCAN-D4": 10.7, "B2GP-PLYP-D3(BJ)": 10.66, "CCSD(T)": 10.74}, {"member": "e⁻ + GaMeBr → GaBr⁺ + CH3 + 2 e⁻ (X = Br)", "ωB97M-V": 10.44, "PBE0-D3(BJ)": 10.44, "r²SCAN-D4": 10.44, "B2GP-PLYP-D3(BJ)": 10.38, "CCSD(T)": 10.46}, {"member": "e⁻ + GaMeI → GaI⁺ + CH3 + 2 e⁻ (X = I)", "ωB97M-V": 9.99, "PBE0-D3(BJ)": 10.01, "r²SCAN-D4": 10.0, "B2GP-PLYP-D3(BJ)": 9.92, "CCSD(T)": 10.0}, {"member": "e⁻ + GaMe(NCO) → Ga(NCO)⁺ + CH3 + 2 e⁻ (X = NCO, isocyanato)", "ωB97M-V": 10.74, "PBE0-D3(BJ)": 10.69, "r²SCAN-D4": 10.62, "B2GP-PLYP-D3(BJ)": 10.67, "CCSD(T)": 10.76}, {"member": "e⁻ + GaMe(NH2) → Ga(NH2)⁺ + CH3 + 2 e⁻ (X = NH2, amido)", "ωB97M-V": 9.56, "PBE0-D3(BJ)": 9.6, "r²SCAN-D4": 9.63, "B2GP-PLYP-D3(BJ)": 9.59, "CCSD(T)": 9.67}, {"member": "e⁻ + GaMe(NHMe) → Ga(NHMe)⁺ + CH3 + 2 e⁻ (X = NHMe, methylamido)", "ωB97M-V": 8.9, "PBE0-D3(BJ)": 8.91, "r²SCAN-D4": 8.91, "B2GP-PLYP-D3(BJ)": 8.96, "CCSD(T)": 9.06}, {"member": "e⁻ + GaMe(NHtBu) → Ga(NHtBu)⁺ + CH3 + 2 e⁻ (X = NHtBu, tert-butylamido)", "ωB97M-V": 8.72, "PBE0-D3(BJ)": 8.7, "r²SCAN-D4": 8.7, "B2GP-PLYP-D3(BJ)": 8.78, "CCSD(T)": 8.88}, {"member": "e⁻ + GaMe(NMe2) → Ga(NMe2)⁺ + CH3 + 2 e⁻ (X = NMe2, dimethylamido)", "ωB97M-V": 8.43, "PBE0-D3(BJ)": 8.43, "r²SCAN-D4": 8.43, "B2GP-PLYP-D3(BJ)": 8.49, "CCSD(T)": 8.62}, {"member": "e⁻ + GaMe(NEt2) → Ga(NEt2)⁺ + CH3 + 2 e⁻ (X = NEt2, diethylamido)", "ωB97M-V": 8.25, "PBE0-D3(BJ)": 8.22, "r²SCAN-D4": 8.22, "B2GP-PLYP-D3(BJ)": 8.31, "CCSD(T)": 8.44}, {"member": "e⁻ + GaMe(NiPr2) → Ga(NiPr2)⁺ + CH3 + 2 e⁻ (X = NiPr2, diisopropylamido)", "ωB97M-V": 8.1, "PBE0-D3(BJ)": 8.04, "r²SCAN-D4": 8.02, "B2GP-PLYP-D3(BJ)": 8.13}, {"member": "e⁻ + GaMe(OH) → Ga(OH)⁺ + CH3 + 2 e⁻ (X = OH, hydroxo)", "ωB97M-V": 10.48, "PBE0-D3(BJ)": 10.45, "r²SCAN-D4": 10.42, "B2GP-PLYP-D3(BJ)": 10.44, "CCSD(T)": 10.53}, {"member": "e⁻ + GaMe(OMe) → Ga(OMe)⁺ + CH3 + 2 e⁻ (X = OMe, methoxo)", "ωB97M-V": 9.76, "PBE0-D3(BJ)": 9.79, "r²SCAN-D4": 9.86, "B2GP-PLYP-D3(BJ)": 9.93, "CCSD(T)": 9.99}, {"member": "e⁻ + GaMe(OEt) → Ga(OEt)⁺ + CH3 + 2 e⁻ (X = OEt, ethoxo)", "ωB97M-V": 9.64, "PBE0-D3(BJ)": 9.64, "r²SCAN-D4": 9.7, "B2GP-PLYP-D3(BJ)": 9.83, "CCSD(T)": 9.9}, {"member": "e⁻ + GaMe(OiPr) → Ga(OiPr)⁺ + CH3 + 2 e⁻ (X = OiPr, isopropoxo)", "ωB97M-V": 9.69, "PBE0-D3(BJ)": 9.58, "r²SCAN-D4": 9.52, "B2GP-PLYP-D3(BJ)": 9.71, "CCSD(T)": 9.82}, {"member": "e⁻ + GaMe(OtBu) → Ga(OtBu)⁺ + CH3 + 2 e⁻ (X = OtBu, tert-butoxo)", "ωB97M-V": 9.64, "PBE0-D3(BJ)": 9.51, "r²SCAN-D4": 9.44, "B2GP-PLYP-D3(BJ)": 9.64, "CCSD(T)": 9.75}, {"member": "e⁻ + GaMe(OSiH3) → Ga(OSiH3)⁺ + CH3 + 2 e⁻ (X = OSiH3, siloxo)", "ωB97M-V": 10.45, "PBE0-D3(BJ)": 10.36, "r²SCAN-D4": 10.3, "B2GP-PLYP-D3(BJ)": 10.34, "CCSD(T)": 10.47}, {"member": "e⁻ + GaMe(OSiMe3) → Ga(OSiMe3)⁺ + CH3 + 2 e⁻ (X = OSiMe3, trimethylsiloxo)", "ωB97M-V": 9.57, "PBE0-D3(BJ)": 9.51, "r²SCAN-D4": 9.4, "B2GP-PLYP-D3(BJ)": 9.56, "CCSD(T)": 9.69}, {"member": "e⁻ + GaMe(SH) → Ga(SH)⁺ + CH3 + 2 e⁻ (X = SH, sulfanyl)", "ωB97M-V": 10.0, "PBE0-D3(BJ)": 10.01, "r²SCAN-D4": 10.01, "B2GP-PLYP-D3(BJ)": 9.96, "CCSD(T)": 10.06}, {"member": "e⁻ + GaMe(SMe) → Ga(SMe)⁺ + CH3 + 2 e⁻ (X = SMe, methanethiolato)", "ωB97M-V": 9.38, "PBE0-D3(BJ)": 9.43, "r²SCAN-D4": 9.48, "B2GP-PLYP-D3(BJ)": 9.39, "CCSD(T)": 9.49}, {"member": "e⁻ + GaMe(O2CH) → Ga(O2CH)⁺ + CH3 + 2 e⁻ (X = O2CH, formato)", "ωB97M-V": 10.35, "PBE0-D3(BJ)": 10.31, "r²SCAN-D4": 10.26, "B2GP-PLYP-D3(BJ)": 10.3, "CCSD(T)": 10.38}, {"member": "e⁻ + GaMe(OAc) → Ga(OAc)⁺ + CH3 + 2 e⁻ (X = OAc, acetato)", "ωB97M-V": 9.99, "PBE0-D3(BJ)": 9.93, "r²SCAN-D4": 9.86, "B2GP-PLYP-D3(BJ)": 9.93, "CCSD(T)": 10.04}, {"member": "e⁻ + GaMe(hfac) → Ga(hfac)⁺ + CH3 + 2 e⁻ (X = hfac, hexafluoroacetylacetonato)", "ωB97M-V": 10.48, "PBE0-D3(BJ)": 10.43, "r²SCAN-D4": 10.31, "B2GP-PLYP-D3(BJ)": 10.34}, {"member": "e⁻ + GaMe(Me-amd) → Ga(Me-amd)⁺ + CH3 + 2 e⁻ (X = Me-amd, N,N'-dimethylacetamidinato)", "ωB97M-V": 8.47, "PBE0-D3(BJ)": 8.45, "r²SCAN-D4": 8.44, "B2GP-PLYP-D3(BJ)": 8.59, "CCSD(T)": 8.63}, {"member": "e⁻ + GaMe(dmae) → Ga(dmae)⁺ + CH3 + 2 e⁻ (X = dmae, 2-dimethylaminoethoxo)", "ωB97M-V": 8.62, "PBE0-D3(BJ)": 8.54, "r²SCAN-D4": 8.45, "B2GP-PLYP-D3(BJ)": 8.51}], "agreement": {"margin": 0.05, "all methods": {"on_each_member's_sign": {"agree": 42, "disagree": 0}, "on_each_pair's_order": {"agree": 796, "disagree": 7, "too_close_to_tell": 58}}, "PBE0-D3(BJ) against ωB97M-V": {"on_each_member's_sign": {"agree": 42, "disagree": 0}, "on_each_pair's_order": {"agree": 817, "disagree": 1, "too_close_to_tell": 43}, "mean_difference": -0.0317, "mean_absolute_difference_as_percent_of_the_mean_size": 0.5, "mean_absolute_difference_in_changes_between_members_as_percent_of_their_mean_size": 4.6}, "r²SCAN-D4 against ωB97M-V": {"on_each_member's_sign": {"agree": 42, "disagree": 0}, "on_each_pair's_order": {"agree": 803, "disagree": 4, "too_close_to_tell": 54}, "mean_difference": -0.05, "mean_absolute_difference_as_percent_of_the_mean_size": 0.8, "mean_absolute_difference_in_changes_between_members_as_percent_of_their_mean_size": 8.6}, "B2GP-PLYP-D3(BJ) against ωB97M-V": {"on_each_member's_sign": {"agree": 42, "disagree": 0}, "on_each_pair's_order": {"agree": 812, "disagree": 2, "too_close_to_tell": 47}, "mean_difference": -0.0152, "mean_absolute_difference_as_percent_of_the_mean_size": 0.6, "mean_absolute_difference_in_changes_between_members_as_percent_of_their_mean_size": 6.9}, "CCSD(T) against ωB97M-V": {"on_each_member's_sign": {"agree": 37, "disagree": 0}, "on_each_pair's_order": {"agree": 635, "disagree": 1, "too_close_to_tell": 30}, "mean_difference": 0.1, "mean_absolute_difference_as_percent_of_the_mean_size": 1.1, "mean_absolute_difference_in_changes_between_members_as_percent_of_their_mean_size": 7.1}}}, {"quantity": "the threshold at 0 K of dissociative attachment, with the electron on what remains, in eV", "methods_and_checks": ["A threshold is the least energy that an electron has to bring for the parts at rest, with no barrier or resonance calculated, and a negative one means that the step gives out energy. Single points in PySCF, in a triple-zeta basis with diffuse functions (quadruple zeta for CCSD(T)), on ωB97X-D3(BJ) structures, with a shared spin–orbit shift and, unless the value is vertical, zero-point energy. A member may never have been made. Each ion has the lowest form that any start reached. Other isomers weren't searched for, and may lie lower. Thresholds of attachment aren't checked against measurements."], "members": [{"member": "e⁻ + Ga(allyl)Me → Ga(allyl)⁻ (rearranged) + CH3 (X = allyl, allyl)", "note": "Ga(allyl)⁻ has 1 stretched or broken Ga–C bond (3.02 Å). So this value isn't comparable with an intact ion's.", "ωB97M-V": 1.21, "PBE0-D3(BJ)": 1.12, "r²SCAN-D4": 0.99, "B2GP-PLYP-D3(BJ)": 1.16, "CCSD(T)": 1.17}, {"member": "e⁻ + GaHMe → GaH⁻ + CH3 (X = H)", "ωB97M-V": 1.38, "PBE0-D3(BJ)": 1.32, "r²SCAN-D4": 1.21, "B2GP-PLYP-D3(BJ)": 1.39, "CCSD(T)": 1.31}, {"member": "e⁻ + GaMe(CF3) → Ga(CF3)⁻ + CH3 (X = CF3, trifluoromethyl)", "ωB97M-V": 0.7, "PBE0-D3(BJ)": 0.71, "r²SCAN-D4": 0.59, "B2GP-PLYP-D3(BJ)": 0.7, "CCSD(T)": 0.65}, {"member": "e⁻ + GaMe(vinyl) → Ga(vinyl)⁻ + CH3 (X = vinyl, vinyl)", "ωB97M-V": 1.36, "PBE0-D3(BJ)": 1.27, "r²SCAN-D4": 1.12, "B2GP-PLYP-D3(BJ)": 1.34, "CCSD(T)": 1.29}, {"member": "e⁻ + GaMePh → GaPh⁻ + CH3 (X = Ph)", "ωB97M-V": 1.21, "PBE0-D3(BJ)": 1.13, "r²SCAN-D4": 0.98, "B2GP-PLYP-D3(BJ)": 1.19, "CCSD(T)": 1.16}, {"member": "e⁻ + GaMe(SiMe3) → Ga(SiMe3)⁻ + CH3 (X = SiMe3, trimethylsilyl)", "ωB97M-V": 1.34, "PBE0-D3(BJ)": 1.31, "r²SCAN-D4": 1.19, "B2GP-PLYP-D3(BJ)": 1.32, "CCSD(T)": 1.24}, {"member": "e⁻ + GaMeCl → GaCl⁻ + CH3 (X = Cl)", "ωB97M-V": 0.65, "PBE0-D3(BJ)": 0.63, "r²SCAN-D4": 0.54, "B2GP-PLYP-D3(BJ)": 0.65, "CCSD(T)": 0.62}, {"member": "e⁻ + GaMeBr → GaBr⁻ + CH3 (X = Br)", "ωB97M-V": 0.55, "PBE0-D3(BJ)": 0.54, "r²SCAN-D4": 0.46, "B2GP-PLYP-D3(BJ)": 0.56, "CCSD(T)": 0.52}, {"member": "e⁻ + GaMeI → GaI⁻ + CH3 (X = I)", "ωB97M-V": 0.43, "PBE0-D3(BJ)": 0.43, "r²SCAN-D4": 0.34, "B2GP-PLYP-D3(BJ)": 0.44, "CCSD(T)": 0.4}, {"member": "e⁻ + GaMe(NCO) → Ga(NCO)⁻ + CH3 (X = NCO, isocyanato)", "ωB97M-V": 0.59, "PBE0-D3(BJ)": 0.58, "r²SCAN-D4": 0.51, "B2GP-PLYP-D3(BJ)": 0.59, "CCSD(T)": 0.54}, {"member": "e⁻ + GaMe(OSiH3) → Ga(OSiH3)⁻ + CH3 (X = OSiH3, siloxo)", "ωB97M-V": 0.82, "PBE0-D3(BJ)": 0.77, "r²SCAN-D4": 0.66, "B2GP-PLYP-D3(BJ)": 0.83, "CCSD(T)": 0.78}, {"member": "e⁻ + GaMe(SH) → Ga(SH)⁻ + CH3 (X = SH, sulfanyl)", "ωB97M-V": 0.88, "PBE0-D3(BJ)": 0.85, "r²SCAN-D4": 0.75, "B2GP-PLYP-D3(BJ)": 0.88, "CCSD(T)": 0.83}, {"member": "e⁻ + GaMe(SMe) → Ga(SMe)⁻ + CH3 (X = SMe, methanethiolato)", "ωB97M-V": 0.9, "PBE0-D3(BJ)": 0.85, "r²SCAN-D4": 0.75, "B2GP-PLYP-D3(BJ)": 0.88, "CCSD(T)": 0.83}, {"member": "e⁻ + GaMe(O2CH) → Ga(O2CH)⁻ (rearranged) + CH3 (X = O2CH, formato)", "note": "Ga(O2CH)⁻ has 1 stretched or broken Ga–O bond (4.10 Å). So this value isn't comparable with an intact ion's.", "ωB97M-V": 0.95, "PBE0-D3(BJ)": 0.88, "r²SCAN-D4": 0.85, "B2GP-PLYP-D3(BJ)": 0.92, "CCSD(T)": 0.93}, {"member": "e⁻ + GaMe(OAc) → Ga(OAc)⁻ + CH3 (X = OAc, acetato)", "ωB97M-V": 1.06, "PBE0-D3(BJ)": 1.01, "r²SCAN-D4": 0.95, "B2GP-PLYP-D3(BJ)": 1.05, "CCSD(T)": 1.06}, {"member": "e⁻ + GaMe(hfac) → Ga(hfac)⁻ + CH3 (X = hfac, hexafluoroacetylacetonato)", "ωB97M-V": -0.45, "PBE0-D3(BJ)": -0.41, "r²SCAN-D4": -0.56, "B2GP-PLYP-D3(BJ)": -0.41}, {"member": "e⁻ + GaMe(Me-amd) → Ga(Me-amd)⁻ (rearranged) + CH3 (X = Me-amd, N,N'-dimethylacetamidinato)", "note": "Ga(Me-amd)⁻ has 1 stretched or broken Ga–N bond (4.27 Å). So this value isn't comparable with an intact ion's.", "ωB97M-V": 1.51, "PBE0-D3(BJ)": 1.47, "r²SCAN-D4": 1.38, "B2GP-PLYP-D3(BJ)": 1.5, "CCSD(T)": 1.5}], "agreement": {"margin": 0.05, "all methods": {"on_each_member's_sign": {"agree": 17, "disagree": 0}, "on_each_pair's_order": {"agree": 122, "disagree": 0, "too_close_to_tell": 14}}, "PBE0-D3(BJ) against ωB97M-V": {"on_each_member's_sign": {"agree": 17, "disagree": 0}, "on_each_pair's_order": {"agree": 126, "disagree": 0, "too_close_to_tell": 10}, "mean_difference": -0.0371, "mean_absolute_difference_as_percent_of_the_mean_size": 4.6, "mean_absolute_difference_in_changes_between_members_as_percent_of_their_mean_size": 8.1}, "r²SCAN-D4 against ωB97M-V": {"on_each_member's_sign": {"agree": 17, "disagree": 0}, "on_each_pair's_order": {"agree": 125, "disagree": 0, "too_close_to_tell": 11}, "mean_difference": -0.14, "mean_absolute_difference_as_percent_of_the_mean_size": 14.9, "mean_absolute_difference_in_changes_between_members_as_percent_of_their_mean_size": 10.8}, "B2GP-PLYP-D3(BJ) against ωB97M-V": {"on_each_member's_sign": {"agree": 17, "disagree": 0}, "on_each_pair's_order": {"agree": 125, "disagree": 0, "too_close_to_tell": 11}, "mean_difference": -0.00588, "mean_absolute_difference_as_percent_of_the_mean_size": 1.6, "mean_absolute_difference_in_changes_between_members_as_percent_of_their_mean_size": 4.4}, "CCSD(T) against ωB97M-V": {"on_each_member's_sign": {"agree": 16, "disagree": 0}, "on_each_pair's_order": {"agree": 110, "disagree": 0, "too_close_to_tell": 10}, "mean_difference": -0.0444, "mean_absolute_difference_as_percent_of_the_mean_size": 4.6, "mean_absolute_difference_in_changes_between_members_as_percent_of_their_mean_size": 7.3}}}]}